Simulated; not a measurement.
{"what": "The passage of one Bi atom through graphene with a six-atom hole (one ring) whose 6 rim atoms are replaced by O.", "series": ["Metals through graphene with a six-atom hole (one ring) whose 6 rim atoms are replaced by O (the metal changes)", "Bi through openings in graphene (the opening changes)"], "method": "Plane-wave PAW DFT in our DFT code, with a smooth cutoff about 540 eV, Gaussian smearing of 0.05 eV, a dipole correction and a search for lower electronic states at each minimum and top. Structures, and every value that names no other method, are from r²SCAN+rVV10 on a shifted 2×2 k-mesh, at its own lattice constant. The values of HSE06+rVV10, rev-vdW-DF2, RPBE are single points at those structures, and not their own minima or saddles. HSE06's rVV10 has our DFT code's own fitted damping. RPBE has no dispersion. Each value under energies includes the change that r²SCAN+rVV10 gave on a shifted 4×4 k-mesh. The periodic cell is neutral, with one guest, and the sheet free-standing, with no substrate, metal film or field. Energies are static, with no zero-point or thermal terms, and with collinear spin and no spin–orbit coupling.", "search": "The learned potential PET-MAD-S 1.6 proposed the structures: it dropped the atom on up to ten spots of each face (or of one, where they're alike) and put it at 16 random places in the sheet, all within 3.4 Å of the defect's middle. The minima and tops given here were then relaxed in r²SCAN+rVV10, with every atom free and the cell fixed, the tops by a climbing elastic band. The atom was also dropped into the widest channel in r²SCAN+rVV10 itself. The path is the lowest over all those hops, which may be joined through copies by symmetry. Hops that looked far lower than the highest weren't climbed. No path was tried on which the atom stays behind in place of one of the sheet's, so a lower route may exist.", "lab_check": "The barriers are unchecked, as we found no measured one for a metal's passage through a known opening. Against related measurements, mostly on supported sheets or bulk crystals, r²SCAN+rVV10 missed two of our marks. Taking a top under the free atom's energy plus 0.3 eV as passable, it gave 4 of 5 reported outcomes (3 of them inferred with DFT's help), but not the only one that was blocked, Au at bilayer silica. For K on graphene it gave a binding 46% (0.46 eV) stronger, and a height just over 7% lower, than those on graphite, against marks of 25% and 7%. It met our marks on 6 bond lengths in graphene's holes (1.2% off on average; 4 are EXAFS fits of N-doped carbon powders) and on adatoms' sites and magnetism (5 of 6 right, but not Co's site).", "known_errors": "The search can miss a lower path or minimum. A second one, with other random starts and twice the effort, moved 5 of 58 random cases' barriers by over 0.1 eV: one down by 0.4 eV (53%), and four up by 8 to 14%. Another learned potential led DFT to a barrier over 0.1 eV lower in 2 of 27 (by 4 to 5%), and to such a deeper minimum in 1 of 28 (by 7% of its binding). Cells about twice as large moved 10 barriers by 0.05 eV on average (1.5% of their mean, but 45% of the smallest), and their binding energies by up to 7%, though the cases that depend most on the k-mesh weren't among them. In 4 cases VASP, on the same structures, differed by up to 0.02 eV in the barrier (at most 8%) and up to 0.13 eV in the binding energy (29% of that one).", "definitions": "A minimum counts if the guest has pulled none of the sheet's atoms from its place and lies within 4.2 Å of the defect's axis, or else only where no other was found. A landing is the lowest such one that an atom dropped from that side relaxed into, which can lie within the sheet, or at which the proposed paths stopped at over 0.5 Å from the middle on that side, if the way from there has the same top. A barrier is the path's top over that landing, so it leaves out the energy to get away again afterwards. The binding energy is the free atom's and the empty sheet's, less that of the deepest minimum that counts, which needn't lie on the path. A height is over the sheet's middle plane, as that lies about the atom. The solid metal is rhombohedral Bi.", "doubts": ["Some of these results are doubtful; see the notes after them."], "empty_sheet": {"cell": "C60O6", "unstrained_lattice_constant_A": 2.455, "faces_are_alike": true, "widest_straight_channel_radius_to_the_nuclei_A": 2.83, "buckling_A": 0.0, "cell_moment_muB": {"r²SCAN+rVV10": 0.0, "HSE06+rVV10": 0.0, "rev-vdW-DF2": 0.0, "RPBE": 0.0}, "work_function_of_the_upper_face_eV": 4.06, "about": "This is the lowest form that was found from starts near the plain cut. One whose atoms have hopped to other sites could be lower.", "largest_move_as_the_opening_relaxed_A": 0.04}, "free_atom_moment_muB": {"r²SCAN+rVV10": 3.0, "HSE06+rVV10": 3.0, "rev-vdW-DF2": 3.0, "RPBE": 3.0}, "energies": {"barrier_from_above_eV": {"r²SCAN+rVV10": 1.36, "HSE06+rVV10": 1.4, "rev-vdW-DF2": 1.06, "RPBE": 1.72}, "binding_energy_eV": {"r²SCAN+rVV10": 0.22, "HSE06+rVV10": 0.22, "rev-vdW-DF2": 0.22, "RPBE": -0.11}, "top_over_the_free_atom_eV": {"r²SCAN+rVV10": 1.14, "HSE06+rVV10": 1.18, "rev-vdW-DF2": 0.84, "RPBE": 1.83}, "deepest_minimum_over_the_solid_metal_eV": {"r²SCAN+rVV10": 2.33}, "top_over_the_solid_metal_eV": {"r²SCAN+rVV10": 3.69}, "deepest_minimum_over_an_adatom_on_the_perfect_sheet_eV": {"r²SCAN+rVV10": -0.04, "HSE06+rVV10": -0.02, "rev-vdW-DF2": -0.04, "RPBE": -0.01}, "top_over_an_adatom_on_the_perfect_sheet_eV": {"r²SCAN+rVV10": 1.32, "HSE06+rVV10": 1.38, "rev-vdW-DF2": 1.02, "RPBE": 1.71}}, "agreement": {"barrier_from_above": "The 4 functionals span 0.66 eV (49% of r²SCAN+rVV10's value), and agree on the sign.", "binding_energy": "The 4 functionals span 0.33 eV (150% of r²SCAN+rVV10's value), and differ in sign.", "top_over_the_free_atom": "The 4 functionals span 0.99 eV (87% of r²SCAN+rVV10's value), and agree on the sign."}, "rates": {"about": "log₁₀ of the passages a second of an atom at the upper landing, by Arrhenius's law with an assumed, and not calculated, attempt frequency of 10¹³ per second. It leaves out getting away on the far side, and the atom's leaving by easier ways.", "at_100_C": {"r²SCAN+rVV10": -5.4, "HSE06+rVV10": -5.9, "rev-vdW-DF2": -1.3, "RPBE": -10.2, "spread_in_decades": 8.9}, "at_400_C": {"r²SCAN+rVV10": 2.8, "HSE06+rVV10": 2.5, "rev-vdW-DF2": 5.1, "RPBE": 0.1, "spread_in_decades": 4.9}}, "landing_from_above": {"height_A": 2.53, "nearest_neighbours_A": {"O": [3.79, 3.79, 3.79, 3.8, 3.8, 3.8]}, "guest_hirshfeld_moment_muB": 2.83, "guest_bader_charge_e": 0.05, "largest_move_of_a_sheet_atom_A": 0.01, "cell_moment_muB": {"r²SCAN+rVV10": 3.0, "HSE06+rVV10": 3.0, "rev-vdW-DF2": 3.0, "RPBE": 3.0}, "work_function_of_the_upper_face_eV": 4.2}, "top_of_the_path": {"height_A": -0.36, "nearest_neighbours_A": {"O": [2.85, 2.85, 2.86, 2.86, 2.87, 2.87]}, "guest_hirshfeld_moment_muB": 2.15, "guest_bader_charge_e": 0.41, "largest_move_of_a_sheet_atom_A": 0.04, "cell_moment_muB": {"r²SCAN+rVV10": 2.9, "HSE06+rVV10": 1.0, "rev-vdW-DF2": 0.54, "RPBE": 0.57}, "about_the_moments": "On the finer k-mesh r²SCAN+rVV10 gives the cell 0.47 μB, so these moments, and the splitting of any levels, come partly from the coarser one.", "work_function_of_the_upper_face_eV": 3.43, "energy_of_bending_the_sheet_alone_eV": 0.05}, "path": {"about": "From above to below, in r²SCAN+rVV10, without the finer mesh. Energies count from the landing from above, and the images' include the smearing's entropy.", "steps": [{"minimum_eV": 0.0, "height_A": 2.53, "nearest_neighbours_A": {"O": [3.79, 3.79, 3.79, 3.8, 3.8, 3.8]}}, {"hop": "climbed", "top_eV": 1.38, "images_height_A": [2.53, 2.01, 1.52, 0.9, 0.3, -0.36, -1.13, -1.95, -2.53], "images_eV": [0.0, 0.06, 0.27, 0.81, 1.37, 1.38, 0.57, 0.08, 0.0], "images_cell_moment_muB": [3.0, 3.0, 3.0, 3.0, 0.8, 2.9, 3.0, 3.0, 3.0]}, {"minimum_eV": 0.0, "height_A": -2.53, "nearest_neighbours_A": {"O": [3.79, 3.79, 3.79, 3.8, 3.8, 3.8]}}], "crosses_this_far_from_the_axis_A": 0.0}, "structures": {"about": "Cartesian positions in Å, from r²SCAN+rVV10, of the guest and of 24 of the sheet's atoms about its way.", "cell": [[14.728, 0.0, 0.0], [-7.364, 12.755, 0.0], [0.0, 0.0, 14.0]], "empty": ["C -1.21 3.51 0.00", "O 0.00 2.83 0.00", "C 2.43 -2.80 0.00", "C 3.66 -3.53 0.00", "O 2.45 -1.41 0.00", "O 2.45 1.41 0.00", "C 3.64 0.70 0.00", "C 1.21 3.51 0.00", "C 2.43 2.80 0.00", "C 3.64 -0.70 0.00", "C -3.66 -3.53 0.00", "C -4.89 -1.40 0.00", "C -4.89 1.40 0.00", "C -3.64 0.70 0.00", "C -1.23 -4.93 0.00", "C -2.43 -2.80 0.00", "C -1.21 -3.51 0.00", "C -3.64 -0.70 0.00", "O -2.45 -1.41 0.00", "O -2.45 1.41 0.00", "C -2.43 2.80 0.00", "C 1.23 -4.93 0.00", "O 0.00 -2.83 0.00", "C 1.21 -3.51 0.00"], "landing_from_above": ["Bi 0.00 0.00 2.52", "C -1.21 3.51 0.00", "O 0.00 2.82 -0.01", "C 2.43 -2.80 0.00", "C 3.66 -3.53 0.00", "O 2.45 -1.41 -0.01", "O 2.45 1.41 -0.01", "C 3.64 0.70 0.00", "C 1.21 3.51 0.00", "C 2.43 2.80 0.00", "C 3.64 -0.70 0.00", "C -3.66 -3.53 0.00", "C -4.89 -1.40 0.00", "C -4.89 1.40 0.00", "C -3.64 0.70 0.00", "C -1.23 -4.93 0.00", "C -2.43 -2.80 0.00", "C -1.21 -3.51 0.00", "C -3.64 -0.70 0.00", "O -2.45 -1.41 -0.01", "O -2.45 1.41 -0.01", "C -2.43 2.80 0.00", "C 1.23 -4.93 0.00", "O 0.00 -2.82 -0.01", "C 1.21 -3.51 0.00"], "top_of_the_path": ["Bi 0.00 0.00 -0.35", "C -1.22 3.52 0.00", "O 0.00 2.83 0.01", "C 2.44 -2.82 0.01", "C 3.66 -3.54 0.00", "O 2.46 -1.42 0.03", "O 2.45 1.42 0.01", "C 3.66 0.70 0.01", "C 1.22 3.52 0.00", "C 2.43 2.82 0.00", "C 3.66 -0.70 0.01", "C -3.66 -3.53 -0.01", "C -4.89 -1.40 0.00", "C -4.89 1.41 0.00", "C -3.66 0.70 0.01", "C -1.23 -4.94 -0.01", "C -2.43 -2.82 0.00", "C -1.22 -3.52 0.00", "C -3.66 -0.70 0.01", "O -2.45 -1.42 0.01", "O -2.46 1.42 0.03", "C -2.44 2.82 0.01", "C 1.23 -4.94 0.00", "O 0.00 -2.83 0.01", "C 1.22 -3.52 0.01"]}, "notes_on_the_results": {"doubts": ["The top is a crossing of two electronic states, and not a smooth saddle. Other functionals would put that crossing elsewhere, so their single points there are probably too low."]}, "run_times": ["relaxation with r²SCAN+rVV10 in our DFT code (2 atoms): 4 s on 8 vCPUs (AMD EPYC).", "starting structures, relaxed by the learned potential PET-MAD-S 1.6 (66 atoms): 47 s on 4 vCPUs (AMD EPYC).", "r²SCAN+rVV10 relaxations in our DFT code, with searches for lower electronic states, 10 runs (66 to 67 atoms): 65 to 603 s each on 16 vCPUs (AMD EPYC, Intel Xeon).", "a search for resting places and paths, by the learned potential PET-MAD-S 1.6 (67 atoms): 75 s on 8 vCPUs (AMD EPYC).", "r²SCAN+rVV10 climbing elastic band in our DFT code, with a search for lower electronic states at its top, 2 runs (67 atoms): 1,774 to 3,634 s each on 16 vCPUs (AMD EPYC, Intel Xeon).", "single points in our DFT code, with searches for lower electronic states, by r²SCAN+rVV10, rev-vdW-DF2, RPBE, 4 runs (1 to 67 atoms): 77 to 3,193 s each on 16 vCPUs (AMD EPYC, Intel Xeon).", "HSE06+rVV10 single point in our DFT code, started from r²SCAN+rVV10's, with searches for lower electronic states, 2 runs (67 atoms): 2,822 to 4,186 s each on 16 vCPUs (Intel Xeon).", "single points in our DFT code, with searches for lower electronic states, by r²SCAN+rVV10 (66 atoms): 119 s on 16 vCPUs (Intel Xeon).", "HSE06+rVV10 single point in our DFT code, started from r²SCAN+rVV10's, with searches for lower electronic states, 2 runs (1 to 66 atoms): 13 to 24 s each on one H200.", "r²SCAN+rVV10 relaxation of the solid metal in our DFT code (2 atoms): 20 s on 8 vCPUs (AMD EPYC)."]}